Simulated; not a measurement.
{"formula": "BaPd2SnBi", "space_group": "P2_1/m", "property": "orbital make-up of the electronic states", "method": {"name": "r²SCAN+rVV10, with Löwdin's projections of the states", "program": "our DFT code", "known_error": "In our tests on 61 crystals, our DFT code and VASP agreed within 0.05 eV on a centre and 1 point on a share nine times in ten, but another choice of orbitals often changes a share by 10 to 60% of itself, and typically moves a centre by 0.1 eV, or by 0.3 for an early metal's d and 0.7 for a metal's p."}, "notes": ["Our DFT code projects the states on free atoms' orbitals, made orthogonal by Löwdin's method, and our own script averages over energy, so counts and shares are approximate.", "A shell's centre is the mean energy of the middle 80% of its filled states, over all its element's atoms, and its marks are the means around their 10% and 90% points. Its count includes its share of the bonds, so a formally empty shell has one too.", "Energies are from the Fermi level, and states are counted down to −12 eV, or −17 for Ba 5p, Sn 5s, Sn 5p, Bi 6s and Bi 6p. A shell may have gaps between its marks, so its centre is a mean and needn't be a level. Weight in a distant band can pull a mark far out, and the centre too.", "Densities of states are of both spins, and are converged to about 5%, except beside narrow peaks and in dips. Those at the Fermi level are averaged over about 0.1 eV, so beside a steep edge they take in its tail.", "The rest of the states lies in shells that aren't named, such as most elements' outer s, or in no orbital, as between the atoms. Most metals' empty p shells aren't projected on, so their neighbours' counts and shares take in part of that weight.", "The empty d shell of Ba is projected on for the shares, and not for the counts.", "The d shell of Ba is wide enough to take in part of the neighbours' states, so its weight at the Fermi level can be too high.", "These states are calculated without spin–orbit coupling, which would split Ba 5p, Bi 6p and Sn 5p."], "values": {"filled_shells": {"Ba 5p": {"electrons_per_atom": 6.0, "centre_eV": -13.67, "lower_mark_eV": -13.9, "upper_mark_eV": -12.9}, "Pd 4d": {"electrons_per_atom": 9.4, "centre_eV": -3.08, "lower_mark_eV": -4.2, "upper_mark_eV": -1.8}, "Sn 5s": {"electrons_per_atom": 1.5, "centre_eV": -7.54, "lower_mark_eV": -8.7, "upper_mark_eV": -2.4}, "Sn 5p": {"electrons_per_atom": 2.9, "centre_eV": -2.68, "lower_mark_eV": -4.9, "upper_mark_eV": -0.5}, "Bi 6s": {"electrons_per_atom": 1.8, "centre_eV": -11.03, "lower_mark_eV": -12.5, "upper_mark_eV": -5.6}, "Bi 6p": {"electrons_per_atom": 3.5, "centre_eV": -2.93, "lower_mark_eV": -5.8, "upper_mark_eV": -0.6}}, "states_at_the_fermi_level_per_eV_per_atom": 0.41, "mean_states_per_eV_per_atom_in_ranges_from_the_fermi_level": {"−1.5 to 0 eV": 0.53, "−0.3 to 0 eV": 0.37, "0 to 0.3 eV": 0.46, "0 to 1.5 eV": 0.43}, "shares_at_the_fermi_level_percent": {"Bi 6p": 25, "Sn 5p": 24, "Pd 4d": 24, "Ba 5d": 14, "Bi 6s": 3, "Sn 5s": 2, "the rest": 8}, "states_at_the_fermi_level_per_eV_per_atom_of_its_element": {"Ba 5d": 0.29, "Pd 4d": 0.25, "Sn 5s": 0.05, "Sn 5p": 0.5, "Bi 6s": 0.052, "Bi 6p": 0.5}}, "structure": {"cell": {"a": 4.945, "b": 4.829, "c": 10.521, "beta": 92.65}, "sites": [["Ba", "2e", 0.2349, 0.25, 0.2438], ["Pd", "2e", 0.2651, 0.25, 0.6399], ["Pd", "2e", 0.8138, 0.25, 0.0019], ["Sn", "2e", 0.2989, 0.25, 0.8972], ["Bi", "2e", 0.7525, 0.25, 0.5005]], "relaxed_in": "r²SCAN+rVV10", "starting_structure": "a calculated one from the Open Quantum Materials Database"}, "ground_state": {"method": "r²SCAN+rVV10", "program": "our DFT code", "energy_above_hull_meV_per_atom": 33, "magnetic_order": "none"}, "notes_on_the_results": {"notes": ["Within 1.5 eV of the Fermi level the density of states, per eV and atom and averaged over about 0.1 eV, is highest (0.72) at the lower end of that range. Within 1.5 eV of the Fermi level it is lowest (0.36) at the upper end of that range."]}, "run_times": {"this_property": ["Our DFT code, r²SCAN+rVV10 single point with density of states, 2 runs (10 atoms, 224 k-points, 1,274-point k-mesh for the density of states): 41 to 65 s each on 16 vCPUs (AMD EPYC).", "Of these, the runs added for the analysis of the shells (methods run: r²SCAN+rVV10) used 17 vCPU-minutes.", "Of these, the runs added for the analysis of the Fermi level (methods run: r²SCAN+rVV10) used 11 vCPU-minutes.", "A calculation may also rest on runs that weren't added for it."]}}